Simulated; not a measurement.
{"material": "amorphous Mg₀.₉Ge₀.₁O₁.₁ on 4H-SiC", "family": "amorphous insulators on GaN and silicon carbide", "design": {"channel": "4H-SiC", "host": "Mg", "guest": "Ge", "share": 0.1, "nitrogen": 0}, "what": "one cell of amorphous Mg₀.₉Ge₀.₁O₁.₁", "formula": "Mg55Ge6O67", "method": "Quenched from the melt with the learned potential PET-MAD, which also gave the vibrations, and relaxed with its cell in r²SCAN (our DFT code). The gap with vibrations is from one snapshot, so its difference from the gap at rest is noisy. A gap is at Γ. It passes over one filled level for every 20 anions, and up to as many empty ones that are spread over fewer than ten atoms. The optical permittivity is from r²SCAN in VASP.", "check_against_measurements": {"summary": "Barriers for holes were compared with 18 photoemission values from three groups, mostly of simple oxides on GaN. A change of insulator within one group's values was 0.63 eV off, against 1.03 eV for predicting no change, but among the metal oxides alone it was hardly better than predicting no change. Barriers for electrons failed the same check (1.6 eV off, no better than no change), and oxynitrides, the interface's own dipole and the other properties are unchecked.", "properties": {"barrier for holes": {"bar": "missed, with an error in a change of 0.63 eV, where 0.5 was allowed and predicting no change gives 1.03", "least_change_taken_as_resolved": "0.65 eV"}}, "failed": {"barrier for electrons": "an error in a change of 1.63 eV, against a bar of 0.50 and 1.60 for predicting no change"}}, "known_limit": "Against 12 measured cases on GaN and SiC, ten of this method's conduction edges were within about 0.8 eV, as often high as low. MgO's was about 3 eV too low, and that of an oxide of Al and Ti 1.5 eV too high. So a change in the barrier for electrons between insulators was no better than predicting none.", "caveats": ["By our own rule, a cell is partly crystallised if its cations' strongest Bragg peak is over half a perfect crystal's. Glassy ones have 0.15 to 0.4 of it, and some lie between.", "The hybrid's gaps of these glasses can miss those of real films by about 2 eV either way. Silica's is 9.9 eV against a measured 8.9 (Afanas'ev and Stesmans, 2000), and MgO's barriers on GaN are 2.3 eV for holes and 0.1 for electrons, against a measured 1.2 and 2.8 (Supardan and colleagues, 2019)."], "quench_ps": 14.1, "partly_crystallised": false, "density_g_cm3": 3.11, "optical_permittivity_zz": 2.888, "gap_ev": {"r2scan": 3.214, "hse06": 4.193, "dielectric_dependent_pbe0": 5.839, "dielectric_dependent_pbe0_with_vibrations": 5.522}, "cations": {"Ge": {"anions_around": 4.167, "median_bond_angstrom": 1.767}, "Mg": {"anions_around": 4.509, "median_bond_angstrom": 2.022}}, "largest_force_left_ev_angstrom": 0.041, "structure_from_learned_potential": {"lattice_angstrom": [[11.502, 0.0, 0.0], [0.0, 11.502, 0.0], [0.0, 0.0, 11.502]], "sites_fractional": [["Mg", 0.2827, 0.3926, 0.3352], ["Mg", 0.475, 0.7753, 0.9571], ["Mg", 0.6587, 0.5065, 0.8906], ["O", 0.7549, 0.9128, 0.8764], ["O", 0.2273, 0.8852, 0.4297], ["O", 0.6587, 0.3414, 0.4457], ["Ge", 0.1093, 0.8096, 0.6714], ["O", 0.7713, 0.6459, 0.8785], ["O", 0.1729, 0.6429, 0.1667], ["O", 0.2179, 0.9149, 0.7045], ["Mg", 0.1764, 0.4532, 0.0032], ["Mg", 0.6539, 0.7201, 0.2854], ["O", 0.0081, 0.8348, 0.5591], ["O", 0.9014, 0.0166, 0.7041], ["Mg", 0.2072, 0.7053, 0.4439], ["Mg", 0.9984, 0.7071, 0.2269], ["Mg", 0.011, 0.1445, 0.6586], ["O", 0.2047, 0.1928, 0.084], ["Mg", 0.2138, 0.8828, 0.8781], ["O", 0.9232, 0.2979, 0.6783], ["Mg", 0.0579, 0.5021, 0.387], ["Mg", 0.9222, 0.6898, 0.4767], ["O", 0.7527, 0.9682, 0.1592], ["Mg", 0.6662, 0.281, 0.9946], ["O", 0.7364, 0.1764, 0.6092], ["O", 0.1945, 0.8573, 0.0549], ["O", 0.3154, 0.752, 0.8951], ["O", 0.51, 0.2574, 0.6201], ["Mg", 0.5129, 0.3903, 0.3614], ["O", 0.6553, 0.7152, 0.1105], ["O", 0.7993, 0.9513, 0.4496], ["Mg", 0.8378, 0.5815, 0.7295], ["O", 0.5039, 0.2051, 0.9944], ["Mg", 0.756, 0.8496, 0.0359], ["O", 0.8613, 0.5194, 0.1671], ["Mg", 0.8327, 0.8914, 0.296], ["O", 0.5128, 0.608, 0.9075], ["O", 0.3707, 0.7047, 0.3811], ["O", 0.7369, 0.4618, 0.6511], ["O", 0.803, 0.7153, 0.6231], ["O", 0.509, 0.927, 0.028], ["Mg", 0.0336, 0.8976, 0.0985], ["Mg", 0.0659, 0.9349, 0.4141], ["O", 0.4134, 0.4719, 0.2418], ["Mg", 0.5159, 0.2281, 0.7923], ["Mg", 0.742, 0.0567, 0.7458], ["Mg", 0.1684, 0.5713, 0.7786], ["Mg", 0.5729, 0.9427, 0.1866], ["O", 0.2201, 0.5215, 0.4239], ["Ge", 0.2427, 0.7056, 0.0377], ["Ge", 0.5189, 0.9266, 0.6895], ["Mg", 0.019, 0.2092, 0.3727], ["O", 0.7862, 0.2434, 0.1159], ["O", 0.8166, 0.3923, 0.9], ["Mg", 0.4617, 0.1482, 0.3037], ["Mg", 0.6262, 0.9436, 0.4683], ["O", 0.8945, 0.5106, 0.4553], ["O", 0.5871, 0.1045, 0.4231], ["Ge", 0.0952, 0.263, 0.1623], ["O", 0.3414, 0.2553, 0.812], ["O", 0.5471, 0.6238, 0.6232], ["Mg", 0.5684, 0.0541, 0.9356], ["Mg", 0.8706, 0.3834, 0.0678], ["O", 0.3331, 0.5272, 0.7423], ["O", 0.0545, 0.671, 0.3791], ["O", 0.824, 0.7207, 0.3226], ["Mg", 0.3516, 0.2571, 0.5436], ["Mg", 0.338, 0.2277, 0.9828], ["O", 0.5755, 0.8568, 0.3335], ["Mg", 0.7943, 0.628, 0.0597], ["Mg", 0.6985, 0.7755, 0.7796], ["O", 0.6679, 0.9313, 0.6472], ["O", 0.118, 0.3378, 0.2977], ["O", 0.525, 0.8092, 0.7858], ["Mg", 0.3416, 0.9704, 0.0811], ["Mg", 0.2877, 0.972, 0.5553], ["O", 0.6807, 0.1727, 0.8502], ["Mg", 0.2885, 0.4976, 0.5775], ["O", 0.1416, 0.4002, 0.8393], ["Mg", 0.6973, 0.599, 0.5475], ["Mg", 0.924, 0.9435, 0.8549], ["O", 0.147, 0.6141, 0.9481], ["Mg", 0.8474, 0.1062, 0.4889], ["Mg", 0.8337, 0.3662, 0.5304], ["Mg", 0.7978, 0.5457, 0.3194], ["O", 0.4824, 0.0467, 0.7773], ["Mg", 0.4395, 0.6609, 0.7555], ["O", 0.0455, 0.8196, 0.8165], ["Mg", 0.12, 0.1143, 0.9535], ["Ge", 0.6169, 0.2157, 0.5219], ["O", 0.2886, 0.1226, 0.6103], ["Mg", 0.9874, 0.68, 0.9082], ["O", 0.3888, 0.6947, 0.103], ["Mg", 0.3032, 0.0803, 0.768], ["O", 0.4541, 0.9167, 0.5528], ["O", 0.4113, 0.0003, 0.2359], ["O", 0.3392, 0.3993, 0.0146], ["O", 0.3684, 0.2596, 0.3795], ["Mg", 0.3952, 0.87, 0.3581], ["Mg", 0.5468, 0.4427, 0.6413], ["O", 0.1804, 0.6802, 0.6321], ["Mg", 0.4193, 0.4568, 0.8743], ["O", 0.6147, 0.4449, 0.0494], ["O", 0.6358, 0.5815, 0.3834], ["O", 0.9207, 0.7591, 0.0535], ["O", 0.2741, 0.0381, 0.9309], ["O", 0.5654, 0.3904, 0.8059], ["Mg", 0.4817, 0.6127, 0.463], ["O", 0.5613, 0.2705, 0.2382], ["O", 0.0211, 0.0906, 0.4903], ["O", 0.9985, 0.8894, 0.2607], ["Ge", 0.2065, 0.2955, 0.7497], ["O", 0.9819, 0.0234, 0.9938], ["O", 0.0411, 0.3613, 0.0599], ["Mg", 0.324, 0.6157, 0.2476], ["Mg", 0.8463, 0.8857, 0.5998], ["Mg", 0.4789, 0.3605, 0.1208], ["O", 0.4358, 0.4525, 0.5065], ["O", 0.0046, 0.1518, 0.2105], ["Mg", 0.9713, 0.3975, 0.8104], ["Mg", 0.5286, 0.5898, 0.0819], ["O", 0.2126, 0.3477, 0.6093], ["Mg", 0.7576, 0.3092, 0.7548], ["Mg", 0.8689, 0.0963, 0.1143], ["O", 0.8574, 0.2483, 0.3954], ["Mg", 0.7245, 0.2606, 0.28], ["O", 0.9922, 0.5659, 0.7794], ["O", 0.1228, 0.1696, 0.7884]]}, "structure_after_r2scan": {"lattice_angstrom": [[11.342, -0.123, 0.005], [-0.123, 11.741, -0.181], [0.005, -0.181, 11.409]], "sites_fractional": [["Mg", 0.2968, 0.3933, 0.351], ["Mg", 0.4881, 0.7769, 0.9597], ["Mg", 0.6697, 0.5017, 0.8698], ["O", 0.7662, 0.9097, 0.8732], ["O", 0.2296, 0.8791, 0.428], ["O", 0.6488, 0.3497, 0.4852], ["Ge", 0.109, 0.8046, 0.6707], ["O", 0.7818, 0.6476, 0.8731], ["O", 0.1971, 0.602, 0.1459], ["O", 0.2249, 0.9027, 0.711], ["Mg", 0.1784, 0.4724, 0.0188], ["Mg", 0.6451, 0.7198, 0.2833], ["O", 0.0115, 0.8368, 0.5559], ["O", 0.9096, 0.0237, 0.6987], ["Mg", 0.2072, 0.6997, 0.4396], ["Mg", 0.9679, 0.708, 0.2244], ["Mg", 0.0576, 0.1214, 0.6461], ["O", 0.2072, 0.2094, 0.0864], ["Mg", 0.2153, 0.8705, 0.8836], ["O", 0.9156, 0.3008, 0.668], ["Mg", 0.0587, 0.5036, 0.3753], ["Mg", 0.9271, 0.694, 0.4718], ["O", 0.7539, 0.9743, 0.1611], ["Mg", 0.672, 0.285, 0.9897], ["O", 0.7166, 0.171, 0.6205], ["O", 0.1989, 0.8426, 0.0646], ["O", 0.3264, 0.749, 0.8952], ["O", 0.4791, 0.2254, 0.6082], ["Mg", 0.5415, 0.4133, 0.3634], ["O", 0.6542, 0.7209, 0.1047], ["O", 0.7996, 0.9657, 0.4544], ["Mg", 0.847, 0.592, 0.7185], ["O", 0.5032, 0.2142, 0.0142], ["Mg", 0.7636, 0.8539, 0.0351], ["O", 0.8662, 0.5375, 0.1638], ["Mg", 0.8269, 0.8993, 0.3014], ["O", 0.5241, 0.6043, 0.8953], ["O", 0.3732, 0.7042, 0.3741], ["O", 0.737, 0.4783, 0.6587], ["O", 0.8052, 0.7232, 0.6209], ["O", 0.5117, 0.9319, 0.0274], ["Mg", 0.0356, 0.892, 0.1004], ["Mg", 0.071, 0.9383, 0.4082], ["O", 0.4235, 0.4704, 0.249], ["Mg", 0.5116, 0.2204, 0.7777], ["Mg", 0.7463, 0.0549, 0.7531], ["Mg", 0.1683, 0.5705, 0.7777], ["Mg", 0.5752, 0.9452, 0.1887], ["O", 0.2177, 0.5216, 0.4337], ["Ge", 0.2527, 0.6987, 0.0345], ["Ge", 0.5203, 0.9258, 0.6949], ["Mg", 0.0134, 0.2121, 0.3715], ["O", 0.7877, 0.2446, 0.1151], ["O", 0.8146, 0.3866, 0.8993], ["Mg", 0.4534, 0.1552, 0.2995], ["Mg", 0.6259, 0.9551, 0.4687], ["O", 0.8898, 0.5184, 0.4533], ["O", 0.5928, 0.1107, 0.408], ["Ge", 0.0943, 0.2759, 0.1655], ["O", 0.3392, 0.2476, 0.8186], ["O", 0.5424, 0.6226, 0.6169], ["Mg", 0.556, 0.0665, 0.9442], ["Mg", 0.8686, 0.3916, 0.0712], ["O", 0.3322, 0.5251, 0.7403], ["O", 0.0543, 0.6685, 0.3622], ["O", 0.8159, 0.7263, 0.3282], ["Mg", 0.3192, 0.2251, 0.5388], ["Mg", 0.3407, 0.2494, 0.991], ["O", 0.5791, 0.8599, 0.3336], ["Mg", 0.7876, 0.6292, 0.051], ["Mg", 0.7053, 0.7757, 0.7763], ["O", 0.6695, 0.9336, 0.6498], ["O", 0.1117, 0.3473, 0.3043], ["O", 0.5297, 0.8083, 0.7844], ["Mg", 0.3422, 0.9645, 0.0836], ["Mg", 0.2872, 0.9605, 0.5611], ["O", 0.6737, 0.1685, 0.8551], ["Mg", 0.2856, 0.4804, 0.5808], ["O", 0.141, 0.4054, 0.8487], ["Mg", 0.6969, 0.606, 0.5456], ["Mg", 0.933, 0.9476, 0.8487], ["O", 0.1433, 0.6253, 0.94], ["Mg", 0.8532, 0.1181, 0.5155], ["Mg", 0.8327, 0.3765, 0.5319], ["Mg", 0.7959, 0.5514, 0.3162], ["O", 0.4719, 0.0425, 0.7824], ["Mg", 0.4385, 0.6608, 0.755], ["O", 0.0412, 0.8175, 0.8142], ["Mg", 0.1215, 0.113, 0.9674], ["Ge", 0.6053, 0.2114, 0.5237], ["O", 0.2405, 0.1048, 0.6194], ["Mg", 0.9819, 0.6798, 0.9047], ["O", 0.4025, 0.698, 0.1017], ["Mg", 0.2924, 0.0749, 0.7784], ["O", 0.4557, 0.925, 0.5555], ["O", 0.413, 0.9993, 0.2381], ["O", 0.3508, 0.4157, 0.0132], ["O", 0.331, 0.2364, 0.3747], ["Mg", 0.3954, 0.8683, 0.3546], ["Mg", 0.5531, 0.4409, 0.6267], ["O", 0.1761, 0.6781, 0.6296], ["Mg", 0.4253, 0.4565, 0.8654], ["O", 0.6268, 0.4511, 0.0443], ["O", 0.631, 0.5754, 0.3781], ["O", 0.919, 0.7593, 0.055], ["O", 0.265, 0.0262, 0.9395], ["O", 0.5667, 0.3793, 0.7899], ["Mg", 0.4699, 0.6088, 0.4624], ["O", 0.5658, 0.2826, 0.2542], ["O", 0.0246, 0.0911, 0.4792], ["O", 0.9933, 0.8874, 0.2618], ["Ge", 0.2019, 0.2955, 0.766], ["O", 0.9848, 0.016, 0.9983], ["O", 0.0402, 0.3728, 0.068], ["Mg", 0.3382, 0.6088, 0.2385], ["Mg", 0.8476, 0.8915, 0.5956], ["Mg", 0.4923, 0.3661, 0.1261], ["O", 0.4307, 0.4464, 0.4966], ["O", 0.0048, 0.1601, 0.2057], ["Mg", 0.9682, 0.3986, 0.8035], ["Mg", 0.5319, 0.5881, 0.0662], ["O", 0.2092, 0.3338, 0.6204], ["Mg", 0.7558, 0.3025, 0.7504], ["Mg", 0.8709, 0.0982, 0.1098], ["O", 0.8487, 0.2479, 0.4038], ["Mg", 0.726, 0.2376, 0.2795], ["O", 0.9949, 0.5619, 0.7737], ["O", 0.1153, 0.1734, 0.8066]]}, "run_times": ["r²SCAN and HSE06 on the channel's crystal in our DFT code (8 atoms): 8 s on 16 vCPUs (Intel Xeon).", "melt, quench and vibrations of the glass with PET-MAD, 6 runs (128 atoms): 1,660 to 3,538 s each on 4 vCPUs (AMD EPYC, Intel Xeon).", "r²SCAN relaxation of the glass in our DFT code, 6 runs (128 atoms): 88 to 801 s each on 16 vCPUs (AMD EPYC, Intel Xeon).", "levels of the glass in our DFT code, once with HSE06 and twice with dielectric-dependent PBE0, 6 runs (128 atoms): 299 to 597 s each on 16 vCPUs (AMD EPYC, Intel Xeon).", "melt and quench of the insulator on the channel with PET-MAD, 10 runs (300 atoms): 1,069 to 2,062 s each on 16 vCPUs (AMD EPYC).", "r²SCAN relaxation of the stack in our DFT code, 10 runs (396 atoms): 227 to 1,207 s each on 16 vCPUs (AMD EPYC, Intel Xeon)."]}